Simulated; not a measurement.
{"formula": "BaPb4Cl10", "space_group": "R-3m", "property": "band gap", "method": {"name": "HSE06, without phonons or spin–orbit coupling, but for the values that name the coupling", "program": "dft", "known_error": "In our tests on ten halides of Tl or Pb, HSE06 without spin–orbit coupling missed the measured gap by 0.3 eV on average, either way."}, "notes": ["HSE06's band edges were sought on its k-mesh, at points where the ground state's bands lie at or near their edges, and where its own levels pointed to a narrower gap. So a place that symmetry doesn't fix is usually taken from those bands, and is only rough.", "The change that spin–orbit coupling makes to the gap is from HSE06 made self-consistent with it.", "In our tests on five halides of Tl or Pb, HSE06's gap with the coupling was 0.4 to 1.0 eV narrower than the measured one.", "Coordinates of k are in the reciprocal axes of the conventional cell."], "structure": {"cell": {"a": 4.979, "c": 60.575}, "sites": [["Ba", "3a", 0, 0, 0], ["Pb", "6c", 0, 0, 0.1993], ["Pb", "6c", 0, 0, 0.4022], ["Cl", "6c", 0, 0, 0.0528], ["Cl", "6c", 0, 0, 0.1499], ["Cl", "6c", 0, 0, 0.2485], ["Cl", "6c", 0, 0, 0.3523], ["Cl", "6c", 0, 0, 0.4513]], "relaxed_in": "r²SCAN+rVV10", "starting_structure": "a calculated one, made by putting other elements into a structure from the Materials Project or the Crystallography Open Database and relaxing it with the learned potential PET-OMat"}, "values": {"band_gap_eV": 4.6, "gap_type": "indirect", "valence_top_at": "zone-boundary point k = (0, 0.5, 1)", "conduction_bottom_at": "near k = (0.23, 0, 0)", "least_direct_gap_eV": 4.79, "least_direct_gap_at": "near k = (0.33, 0, 1.33)", "band_gap_with_spin_orbit_eV": 3.7, "least_direct_gap_with_spin_orbit_eV": 3.75}, "ground_state": {"method": "r²SCAN+rVV10", "program": "dft", "energy_above_hull_meV_per_atom": 34, "band_gap_eV": 3.98, "band_gap_with_spin_orbit_eV": 3.09, "magnetic_order": "none"}, "run_times": {"this_property": ["HSE06 single point with band energies, 2 runs (15 atoms, 16 k-points): 21 s (bands at 3 k-points) and 30 s (bands at 4 k-points) on 16 vCPUs (Intel Xeon).", "HSE06+SOC single point with band energies (15 atoms, 16 k-points, bands at 3 k-points): 90 s on 32 vCPUs (Intel Xeon).", "Together these used 62 vCPU-minutes."]}}